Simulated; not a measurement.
{"formula": "PbSiF6", "space_group": "R-3m", "property": "electric field gradients and quadrupole couplings", "method": {"name": "r²SCAN", "program": "dft", "known_error": "In our tests on 74 crystals, 83 quadrupole couplings of various elements lay typically 10% from the measured ones, and within 25% four times in five, though small ones can be far off."}, "notes": ["The gradients are for atoms at rest. Vzz is the tensor's principal value of largest size.", "Spin–orbit coupling is left out, which can move the gradients at and beside Pb. In our tests it moved some heavy elements' by next to nothing, and Bi's in Bi₂Se₃ by over half.", "We haven't compared a gradient at Pb with measurement, so the known error doesn't cover it.", "The remaining notes are on the crystal's structure and ground state.", "Without spin–orbit coupling, the gap in r²SCAN of a halide of Tl or Pb is typically about 10% too narrow.", "With spin–orbit coupling a gap in r²SCAN is usually too narrow, so it needn't be nearer the real one than the gap without."], "structure": {"cell": {"a": 7.047, "c": 6.727}, "sites": [["Pb", "3a", 0, 0, 0], ["Si", "3b", 0, 0, 0.5], ["F", "18h", 0.1119, 0.8881, 0.649]], "relaxed_in": "r²SCAN", "starting_structure": "a calculated one, made by putting other elements into a structure from the Materials Project or the Crystallography Open Database and relaxing it with the learned potential PET-OMat"}, "values": {"sites": {"Pb": {"Vzz_1e21_V_per_m2": -3.12, "asymmetry": 0.0}, "Si": {"Vzz_1e21_V_per_m2": -0.27, "asymmetry": 0.0}, "F": {"Vzz_1e21_V_per_m2": 11.8, "asymmetry": 0.47, "Vzz_axis": "towards a neighbouring Si"}}}, "ground_state": {"method": "r²SCAN", "program": "dft", "energy_above_hull_meV_per_atom": 0, "magnetic_order": "none"}, "notes_on_the_results": {"notes": ["By Löwdin's projections, F's p orbital along the axis of Vzz holds 1.78 electrons, and the two across it 1.93 each on average. These counts move charge from anions to cations, so they compare only between sites with like neighbours, and to about 0.03 electron. In our tests an imbalance of under 0.2 electron followed the gradient poorly."]}, "run_times": {"this_property": ["r²SCAN single point with electric field gradients (8 atoms, 432 k-points): 5 s on 4 vCPUs (AMD EPYC).", "r²SCAN single point (8 atoms, 432 k-points): 12 s on 4 vCPUs (Intel Xeon).", "Together these used 68 vCPU-seconds."]}}